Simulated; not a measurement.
{"film": "amorphous Ga–Zn oxide (Ga:Zn = 2:1)", "defect": "two H in an oxygen vacancy", "method": "Plane-wave PAW DFT in VASP 6.6.1, with the potentials In_d, Ga_d_GW, Zn, O and H, at 450 eV, in a periodic amorphous cell of about 72 metal atoms, made self-consistent at the one k-point (¼, ¼, ¼). Each run begins with a rough one in PBEsol, which in a charged cell gives a BRMIX warning, as it starts from neutral atoms. Every run is a single point at a structure that r²SCAN relaxed in our DFT code, in a cell that a learned potential had quenched. A defect's structure is a minimum from a search about one site. It needn't be the lowest there, nor its charge the stable one. The cell has one defect for about 100 O, and a uniform background cancels any charge. Its O are matched to the perfect film's by the least movement, which also names any vacant site, and a distance from the defect is from the nearest of that site and its H. r²SCAN and LAK are meta-GGAs, and HSE06 is a screened hybrid. A hyperfine coupling, as ESR or ENDOR sees it, is between the cell's one unpaired electron and a nucleus, with the atoms at rest, scalar relativity and no spin–orbit coupling. It has an isotropic (Fermi contact) part and a dipolar one, and its principal values include both. The core's polarisation is included for O, and left out for the metals. The nuclear g-factors are 5.586 for ¹H, −0.758 for ¹⁷O, 1.231 for ¹¹⁵In, 1.344 for ⁶⁹Ga and 0.350 for ⁶⁷Zn, from PySCF's table. An atom's spin is that within its own sphere, so the atoms' spins add up to less than one, and H's small sphere holds only about 37% of a neutral H atom's. The spread is the share of the atoms over which the spin lies, by the participation ratio of their spins' sizes. The pattern's standard deviation is that in field of all the ESR lines together, resolved splittings included, from the couplings of all the cell's In, Ga and H, taken as those isotopes, over all directions, at a g of 2 and in a much greater field. It isn't one line's width, and where one nucleus gives most of it, ESR may see separate lines. In, Ga and Zn count as bonded to O within 2.65, 2.35 and 2.5 Å, and to H within 2.45, 2.2 and 2.25, and H to O within 1.3.", "film's_making": "The film is modelled by 8 cubic, periodic and stoichiometric cells of 168 atoms, with no surface and no hydrogen of their own. A learned potential cooled each from a melt, at 10 K/ps from 1,900 to 700 K, at no pressure. r²SCAN relaxed the cells to zero pressure, though a cube keeps a shear stress of about 1 GPa, and aged them: it put a vacancy (neutral, and +2) or a proton at each O, or a hydride beside each metal atom, relaxed, undid that and relaxed again, and kept any form that was over 0.04 eV lower with no O–O or metal–metal bond. A wider search can still find lower ones. A sputtered or ALD film isn't made so, and its structure may differ.", "known_errors": "Such a form is almost never the stable one, and many sites have none. Of about 2,100, 99% lay over the mean of the two neighbouring charges in HSE06, and a neutral H atom by 1.7 to 3.2 eV. In eight small radicals in r²SCAN, each element's largest principal values were on average within 3% of those of PySCF with all electrons. In another, whose spin lies in a p orbital of O, r²SCAN's isotropic part there was 50% too large, and HSE06's 4%. At a Zn with spin in its d shell, the core's term that is left out can exceed the isotropic coupling. In six defects' cells in r²SCAN, four k-points moved the largest isotropic coupling by at most 3%, though in three the gap closed, so a larger cell, which wasn't tried, might not hold the electron so. LAK's and HSE06's values are at r²SCAN's structure, and would differ at their own. No second code has repeated a film.", "lab_check": "Against the largest principal values at ten nuclei, of interstitial Zn in ZnSe, H in CaF₂, muonium in MgO and the radicals ZnH, GaO and InO, HSE06's median miss was 5%, with eight within 30%, which passes our bars of 15% and three quarters. r²SCAN's was 5%, and LAK's 6%. But the only Ga and In among them, in GaO and InO, were 46 and 68% too small in HSE06, 30 and 44% in r²SCAN, and 10 and 12% in LAK. We found no measured coupling of a vacancy, or in a film.", "series": "Hyperfine couplings: pairs of H in oxygen vacancies in amorphous Ga–Zn oxide (Ga:Zn = 2:1)", "cell": {"name": "cell 8, site 138", "atoms_with_no_defect": "Ga48 Zn24 O96", "side_Å": 12.94, "film's_density_g/cm³": 5.08}, "charge": "+1", "hydrogen_is": "H₂", "metals_about_the_vacant_site_in_the_perfect_film": "Ga2Zn2", "atoms_within_4_Å_of_the_defect_or_described_below,_by_their_numbers_in_this_cell,_xyz_in_Å": "the vacant site: -0.23 0.22 -0.43; H 167: 0.00 0.00 0.00; H 168: 0.11 0.71 -0.57; Zn 68: 1.49 1.69 -0.14; Ga 13: -0.58 -1.26 1.24; Ga 2: -0.30 -0.47 -2.50; O 148: -1.78 0.56 -2.24; Zn 48: -2.52 0.98 -0.52; O 103: 0.93 -1.57 -1.61; O 113: -2.12 -0.03 1.19; O 162: 0.90 -0.77 2.39; O 105: 2.75 0.38 -0.80; O 117: 0.25 2.00 1.81; O 157: -0.86 -2.71 0.10; O 143: 1.21 3.61 -0.18; O 85: 0.96 0.33 -3.62; Zn 63: -1.49 1.48 2.50; Zn 64: 1.74 1.11 2.68; Ga 17: 2.69 -1.14 -1.83; Ga 12: -0.12 -3.17 -1.53; O 160: -1.05 -2.14 -2.94; O 122: -2.72 2.81 0.14; O 73: -1.05 3.75 -2.13; Ga 39: 0.74 4.14 -1.88; O 102: 3.07 1.81 1.40; Ga 47: 0.63 3.79 1.58; O 74: -1.58 -2.36 2.63; Ga 22: 2.35 -1.91 2.45; Zn 61: -3.99 -0.94 0.90", "electrons": "one more than O²⁻, OH⁻, H⁻ and H₂ need", "energy_over_the_mean_of_the_two_neighbouring_charges'_forms_in_HSE06_in_dft,_which_is_positive_if_this_form_is_never_the_stable_one_eV": 1.69, "spin's_spread": {"r²SCAN": 0.056, "LAK": 0.056, "HSE06": 0.051}, "atom_with_the_most_spin_in_its_sphere": {"r²SCAN": "Ga 13", "LAK": "Ga 13", "HSE06": "Ga 13"}, "nuclei,_which_are_any_H_and_the_atoms_with_the_most_spin_or_contact_density": [{"nucleus": "¹H of atom 167", "neighbours_(and_how_many_O_each_metal_has)": "Ga at 1.86 Å (4 O); nearest O at 2.43 and 2.44 Å; H at 0.922 Å", "spin_in_s,_p_and_d": {"r²SCAN": "0.061 0.008 0.000", "LAK": "0.061 0.008 0.000", "HSE06": "0.063 0.008 0.000"}, "isotropic_coupling_MHz": {"r²SCAN": 242, "LAK": 240, "HSE06": 245}, "principal_values_MHz": {"r²SCAN": [227, 228, 273], "LAK": [223, 224, 273], "HSE06": [229, 230, 276]}}, {"nucleus": "¹H of atom 168", "neighbours_(and_how_many_O_each_metal_has)": "Zn at 1.75 Å (4 O); nearest O at 2.53 and 2.64 Å; H at 0.922 Å", "spin_in_s,_p_and_d": {"r²SCAN": "0.043 0.006 0.000", "LAK": "0.045 0.006 0.000", "HSE06": "0.046 0.006 0.000"}, "isotropic_coupling_MHz": {"r²SCAN": 174, "LAK": 177, "HSE06": 180}, "principal_values_MHz": {"r²SCAN": [162, 165, 195], "LAK": [165, 167, 198], "HSE06": [169, 171, 201]}}, {"nucleus": "⁶⁹Ga of atom 13", "neighbours": "O at 1.86, 1.94, 1.98 and 2.03 Å; H at 1.86 Å; nearest metal Zn at 2.88 Å", "from_the_defect_Å": 1.86, "in_the_perfect_film": "O at 1.84, 1.88, 1.93 and 1.95 Å; nearest metal Zn at 2.97 Å", "moved_from_there_Å": 0.32, "spin_in_s,_p_and_d": {"r²SCAN": "0.065 0.056 0.018", "LAK": "0.065 0.057 0.017", "HSE06": "0.065 0.059 0.019"}, "isotropic_coupling_MHz": {"r²SCAN": 1280, "LAK": 1260, "HSE06": 1257}, "principal_values_MHz": {"r²SCAN": [1235, 1239, 1367], "LAK": [1211, 1216, 1355], "HSE06": [1209, 1214, 1348]}}, {"nucleus": "⁶⁷Zn of atom 68", "neighbours": "O at 1.93, 1.94, 2.21 and 2.34 Å; H at 1.75 Å; nearest metal Ga at 2.85 Å", "from_the_defect_Å": 1.75, "in_the_perfect_film": "O at 1.93, 1.97, 1.98, 2.27 and 2.37 Å; nearest metal Zn at 2.83 Å", "moved_from_there_Å": 0.42, "spin_in_s,_p_and_d": {"r²SCAN": "0.040 0.031 0.016", "LAK": "0.039 0.032 0.016", "HSE06": "0.040 0.032 0.015"}, "isotropic_coupling_MHz": {"r²SCAN": 186, "LAK": 177, "HSE06": 178}, "principal_values_MHz": {"r²SCAN": [177, 182, 200], "LAK": [167, 172, 191], "HSE06": [169, 173, 192]}}, {"nucleus": "¹⁷O of atom 113", "neighbours_(and_how_many_O_each_metal_has)": "Ga at 1.98 Å (4 O), Zn at 2.03 Å (4 O), Zn at 2.09 Å (4 O), Zn at 2.09 Å (4 O)", "from_the_defect_Å": 2.44, "in_the_perfect_film": "Ga at 1.93 Å (4 O), Zn at 2.09 Å (4 O), Zn at 2.11 Å (4 O), Zn at 2.19 Å (4 O), Ga at 2.30 Å (5 O)", "moved_from_there_Å": 0.18, "spin_in_s,_p_and_d": {"r²SCAN": "0.006 0.044 0.000", "LAK": "0.006 0.046 0.000", "HSE06": "0.007 0.043 0.000"}, "isotropic_coupling_MHz": {"r²SCAN": -59.9, "LAK": -58.5, "HSE06": -59.3}, "principal_values_MHz": {"r²SCAN": [-50.9, -50.9, -77.8], "LAK": [-49.9, -50.0, -75.7], "HSE06": [-50.2, -50.4, -77.2]}}, {"nucleus": "¹⁷O of atom 162", "neighbours_(and_how_many_O_each_metal_has)": "Ga at 1.84 Å (4 O), Ga at 1.94 Å (4 O), Zn at 2.08 Å (4 O)", "from_the_defect_Å": 2.67, "in_the_perfect_film": "Ga at 1.83 Å (4 O), Ga at 1.88 Å (4 O), Zn at 2.05 Å (4 O)", "moved_from_there_Å": 0.32, "spin_in_s,_p_and_d": {"r²SCAN": "0.008 0.040 0.000", "LAK": "0.007 0.043 0.000", "HSE06": "0.008 0.039 0.000"}, "isotropic_coupling_MHz": {"r²SCAN": -71.7, "LAK": -70.2, "HSE06": -70.3}, "principal_values_MHz": {"r²SCAN": [-63.5, -63.6, -88.0], "LAK": [-62.1, -62.3, -86.2], "HSE06": [-62.1, -62.3, -86.3]}}, {"nucleus": "⁶⁹Ga of atom 2", "neighbours": "O at 1.82, 1.87, 1.88 and 1.88 Å; nearest metal Ga at 2.87 Å", "from_the_defect_Å": 2.18, "in_the_perfect_film": "O at 1.88, 1.93, 1.93, 1.93 and 1.96 Å; nearest metal Ga at 2.87 Å", "moved_from_there_Å": 0.24, "spin_in_s,_p_and_d": {"r²SCAN": "0.002 0.002 0.002", "LAK": "0.001 0.001 0.002", "HSE06": "0.001 0.003 0.003"}, "isotropic_coupling_MHz": {"r²SCAN": 31.4, "LAK": 19.7, "HSE06": 25.8}, "principal_values_MHz": {"r²SCAN": [28.5, 28.6, 37.0], "LAK": [16.8, 17.1, 25.1], "HSE06": [22.5, 22.9, 32.0]}}, {"nucleus": "⁶⁷Zn of atom 61", "neighbours": "O at 1.90, 2.00, 2.02 and 2.09 Å; nearest metal Zn at 2.80 Å", "from_the_defect_Å": 4.15, "in_the_perfect_film": "O at 1.92, 1.96, 2.01 and 2.09 Å; nearest metal Ga at 2.90 Å", "moved_from_there_Å": 0.08, "spin_in_s,_p_and_d": {"r²SCAN": "0.002 0.001 0.001", "LAK": "0.002 0.001 0.001", "HSE06": "0.002 0.001 0.001"}, "isotropic_coupling_MHz": {"r²SCAN": 11.5, "LAK": 9.7, "HSE06": 8.8}, "principal_values_MHz": {"r²SCAN": [11.1, 11.3, 12.2], "LAK": [9.3, 9.4, 10.3], "HSE06": [8.5, 8.6, 9.4]}}], "ESR_pattern's_standard_deviation_mT": {"whole": {"r²SCAN": 51.5, "LAK": 50.7, "HSE06": 50.6}, "without_the_nucleus_that_adds_most": {"r²SCAN": 6.0, "LAK": 5.7, "HSE06": 5.8}}, "run_times": ["r²SCAN single point with spin, and hyperfine couplings, in VASP (169 atoms): 1,380 s on 16 vCPUs (AMD EPYC).", "LAK single point with spin, and hyperfine couplings, in VASP (169 atoms): 2,046 s on 16 vCPUs (AMD EPYC).", "HSE06 single point with spin, and hyperfine couplings, in VASP (169 atoms): 3,478 s on 32 vCPUs (Intel Xeon)."]}